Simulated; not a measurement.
{"formula": "Ti3Mn4Ga", "space_group": "P4/mmm", "property": "altermagnetism and spin splitting", "method": {"name": "r²SCAN", "program": "dft", "known_error": "Its classing of a given order agreed with a second analysis for all 137 antiferromagnets in our tests, so it is as sure as the calculated order and structure."}, "notes": ["The remaining notes are on the crystal's structure and ground state.", "r²SCAN can give a metal moments that are too large, or that the real one lacks, and can choose the wrong order.", "r²SCAN's large moments on Mn made several metals' volumes over 5% too large in our tests."], "structure": {"cell": {"a": 3.145, "c": 11.759}, "sites": [["Ti", "1a", 0, 0, 0], ["Ti", "2g", 0, 0, 0.2548], ["Mn", "2h", 0.5, 0.5, 0.1286], ["Mn", "2h", 0.5, 0.5, 0.3789], ["Ga", "1b", 0, 0, 0.5]], "relaxed_in": "r²SCAN", "starting_structure": "a calculated one from the Alexandria database"}, "values": {"is_altermagnet": false, "largest_spin_moment_within_a_sphere_μB": 3.25}, "ground_state": {"method": "r²SCAN", "program": "dft", "energy_above_hull_meV_per_atom": 59, "magnetic_order": "antiferromagnetic"}, "notes_on_the_results": {"notes": ["In the calculated order, spins are opposed in all of the Mn2–Mn2 pairs at 2.85 Å and in none of the Mn1–Mn2 pairs at 2.94 Å. An element's sites are numbered as they come in the structure. The real crystal's pattern can be another.", "It isn't an altermagnet, since a translation takes one spin's atoms to the other's, which makes the two spins' bands the same at every k-point. None of the orders that were searched is one."]}}